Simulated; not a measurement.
{"formula": "Cu3O2(BO3)", "space_group": "P2_1/c", "property": "Bader charges", "method": {"name": "r²SCAN, with Bader's analysis of the density", "program": "our DFT code", "known_error": "In our tests on over 100 crystals, our DFT code's and VASP's mean charges of an element differed by 0.01 e in the median, and by about 0.3 e at most, in perchlorates, where our DFT code's match a calculation with all the electrons."}, "notes": ["Sites are numbered by element in the order of the structure's list, and are given only where an element's atoms differ by 0.05 e or more.", "A Bader charge is not an oxidation state: in a salt it's usually smaller, and in an alloy it also counts how the atoms share the space.", "Our own script averages the atoms' charges, and gives any maximum of the density on a bond between two like atoms of a non-metal or metalloid to those atoms.", "The remaining notes are on the crystal's structure and ground state.", "r²SCAN can choose the wrong magnetic order, or give one to a crystal that really has none."], "caution": "The crystal's structure or ground state is in some doubt; see the notes after the results.", "values": {"mean_charges_e": {"Cu": 1.26, "B": 2.41, "O": -1.24}, "charges_of_unlike_sites_e": {"Cu1": 1.29, "Cu2": 1.27, "Cu3": 1.23, "Cu4": 1.28, "O1": -1.04, "O2": -1.03, "O3": -1.4, "O4": -1.38, "O5": -1.36}, "mean_basin_volumes_Å3": {"Cu": 9.4, "B": 1.6, "O": 12.1}}, "structure": {"cell": {"a": 3.261, "b": 9.351, "c": 11.868, "beta": 93.62}, "sites": [["Cu", "2a", 0, 0, 0], ["Cu", "2d", 0.5, 0, 0.5], ["Cu", "4e", 0.0924, 0.0218, 0.2755], ["Cu", "4e", 0.3936, 0.7325, 0.6231], ["B", "4e", 0.3557, 0.7373, 0.3702], ["O", "4e", 0.013, 0.5831, 0.6434], ["O", "4e", 0.2065, 0.128, 0.4116], ["O", "4e", 0.307, 0.6725, 0.2671], ["O", "4e", 0.3368, 0.6587, 0.4672], ["O", "4e", 0.4408, 0.618, 0.872]], "relaxed_in": "r²SCAN", "starting_structure": "a calculated one from the Materials Project"}, "ground_state": {"method": "r²SCAN", "program": "our DFT code", "energy_above_hull_meV_per_atom": 24, "magnetic_order": "antiferromagnetic"}, "notes_on_the_results": {"notes": ["The remaining notes are on the crystal's structure and ground state.", "Without a U, the gap in r²SCAN of a compound with moments on an open d shell can be several times too narrow."]}, "run_times": {"this_property": ["Our DFT code, r²SCAN single point with Bader charges (36 atoms, 108 k-points, spin-polarised): 1.9 min on 16 vCPUs (AMD EPYC)."]}}